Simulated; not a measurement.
{"material": "amorphous SiO₂/largely crystalline HfO₂ with an oxide layer of 50% Ce and 50% Sc", "family": "dipole layers between amorphous silica and largely crystalline hafnia", "design": {"dopant": "Sc", "codopant": "Ce", "share": 50}, "added_cations_1e14_per_cm2": {"Ce": 3.63, "Sc": 3.63}, "method": "Learned potentials made this structure. NEP89 quenched the two films, and PET-MAD relaxed them, and then, with every mass set to 25 u, melted the middle of the stack at 5000 K, held it at 3200 K for 4.5 ps, cooled it to 1400 K in 9 ps and then to 100 K, and relaxed it. r²SCAN at 500 eV (PAW, Γ point, dipole correction) then relaxed it for up to 12 steps, towards 0.12 eV/Å. Atoms tagged 0 stayed where the potentials put them, and those tagged 2 moved as one body. The undoped stacks' and crystalline oxides' values were calculated beforehand in the DFT code, with the same PAW files. A threshold shift is the vacuum step of a blank, which is the same stack with a layer of HfO₂, less this stack's.", "check_against_measurements": "This method missed its check: for six elements, differences between mean shifts were 0.32 V off, where 0.25 was allowed and predicting no change gives 0.44. That supports a large change's direction, and not its size. The other quantities are unchecked. No measured shift was compared for Ce. Measured with Sc alone, in other stacks: −0.05 V for a whole film of its oxide, with fixed charge taken out (Adachi et al., ECS Transactions 11(4), 157, 2007).", "limits": "There is no silicon channel, gate metal or fixed charge, and the layer was put at the interface by hand. The potentials have no explicit long-range electrostatics. PET-MAD's energies favour large dipoles more than r²SCAN's do, so it probably exaggerates differences between layers. The slab's free faces can set its gap. The melt's height is fixed by an assumed volume for each oxide, which the added thickness mostly repeats.", "note": "This is one small glass. Its step scatters from glass to glass by 0.6 to 1.2 V, depending on the layer, so only the mean of many is a prediction. A state's shares are as the DFT code divides it among the atoms, and another division would give other shares.", "zero_of_the_shifts": "The blank only adds HfO₂ to HfO₂, which should shift nothing, yet its vacuum step lies 0.26 ± 0.05 V from that of the stack with no layer, for an unknown cause. So the zero of these shifts is unsure by about that much, and those from the blank were mostly more negative than the measured ones.", "threshold_shift_of_all_cells_V": {"mean": -0.417, "standard_error": 0.062, "cells": 126, "mean_from_the_stack_with_no_layer": -0.152}, "r2SCAN": {"vacuum_step_hafnia_less_silica_eV": -1.569, "slab_gap_eV": 1.629, "highest_filled_state_shares": {"O": 0.93, "Si": 0.01, "Hf": 0.02, "Sc": 0.01, "Ce": 0.03}, "lowest_empty_state_shares": {"O": 0.03, "Si": 0.0, "Hf": 0.0, "Sc": 0.0, "Ce": 0.96}, "threshold_shift_V": -0.817, "largest_force_left_eV_per_angstrom": 0.116, "dopants": {"Ce": {"effective_coordination_number": 4.97, "oxygen_bond_angstrom": 2.25, "share_of_its_oxygens_on_Si": 0.56, "share_of_its_oxygens_on_Hf": 0.33}, "Sc": {"effective_coordination_number": 5.12, "oxygen_bond_angstrom": 2.09, "share_of_its_oxygens_on_Si": 0.35, "share_of_its_oxygens_on_Hf": 0.55}}, "Si_O_Si_bridges": 40, "oxygens_on_one_Si": 16, "O_O_bonds": 0}, "structure_from_the_learned_potentials": {"cell_angstrom": [10.5, 10.5, 29.0], "elements": "O Si Si Si O O O Si O O O Si Si O Si O Si Si Si O Si O O Si O O O Si Si O O O O O Si O O Si O O Si O O O O Si O O Si O O O O Si O Si O O O Si Si O O Si O O O O O O O O Hf O O Hf O O O O Hf O O Hf Hf O Hf O O O Hf O Hf O O O O O Hf O Hf O O O Hf O O Hf O O Hf Hf O O Hf O O O O Hf Hf O O O O Hf O Hf O O Hf O O O Hf O O O Hf O Hf O O Hf O O O O Sc O O Ce Sc Ce O Ce O O Sc O O O Sc O Ce O", "tags": "1110001111100100011011100101100111000101100000110010101100000111001000012121221112122112221111122121211122121111212222112211112222121122222211211111111111111111111111", "positions_angstrom": [[4.659, 6.964, 14.879], [4.219, 5.882, 13.697], [6.732, 6.946, 9.05], [1.159, 3.825, 5.9], [6.919, 7.622, 5.916], [6.469, 1.469, 6.137], [10.014, 4.384, 9.893], [8.404, 4.418, 10.228], [10.451, 0.912, 10.337], [7.947, 0.713, 11.031], [4.272, 9.017, 11.035], [8.874, 3.632, 6.226], [10.361, 4.846, 8.401], [4.059, 1.459, 13.629], [3.841, 4.795, 5.704], [1.033, 4.197, 7.487], [7.846, 0.888, 6.815], [7.259, 1.503, 9.76], [3.427, 10.014, 10.14], [4.77, 3.497, 5.305], [8.969, 3.652, 13.082], [7.886, 2.997, 9.688], [2.438, 9.586, 13.426], [8.081, 8.376, 6.8], [1.217, 0.791, 8.137], [8.304, 4.482, 11.841], [1.856, 8.238, 7.318], [2.04, 9.572, 15.0], [0.688, 10.356, 9.341], [8.982, 2.022, 6.519], [10.392, 9.069, 8.769], [2.738, 5.582, 14.326], [6.069, 7.384, 10.424], [9.694, 2.281, 12.45], [2.26, 1.358, 7.034], [3.602, 4.779, 7.303], [3.718, 9.927, 8.527], [9.415, 0.916, 11.593], [2.317, 4.683, 5.112], [5.743, 1.667, 10.232], [3.566, 1.55, 15.202], [7.567, 8.204, 8.359], [1.594, 2.268, 5.885], [10.159, 4.002, 5.274], [4.715, 6.122, 5.382], [6.066, 3.047, 6.188], [4.267, 6.629, 12.25], [1.831, 9.662, 10.274], [0.318, 7.854, 7.793], [0.245, 6.421, 8.567], [7.631, 6.296, 15.236], [8.157, 9.908, 6.258], [3.101, 0.063, 15.739], [4.162, 3.597, 8.245], [10.016, 10.224, 12.51], [5.208, 7.871, 11.7], [7.372, 3.883, 5.664], [3.384, 2.216, 7.846], [7.768, 0.681, 8.4], [3.17, 9.232, 7.151], [5.41, 7.195, 6.392], [4.069, 3.925, 9.813], [7.653, 5.672, 9.516], [9.789, 9.569, 14.008], [5.585, 6.609, 7.907], [2.811, 0.039, 6.258], [3.378, 0.972, 10.876], [9.612, 7.793, 6.672], [8.996, 4.578, 7.548], [4.389, 8.449, 6.46], [5.712, 3.369, 7.76], [1.678, 7.006, 18.205], [4.217, 10.496, 23.46], [1.796, 3.435, 18.286], [5.69, 10.497, 22.075], [2.993, 10.313, 19.732], [2.925, 8.754, 23.832], [8.21, 6.996, 21.88], [0.994, 5.292, 16.324], [7.049, 8.74, 20.233], [8.039, 10.372, 16.5], [8.213, 3.496, 21.882], [4.27, 7.209, 17.928], [4.217, 3.497, 23.462], [6.801, 5.25, 22.366], [9.794, 3.413, 18.165], [0.477, 5.131, 18.463], [5.684, 6.998, 22.073], [0.118, 1.746, 23.883], [0.118, 8.748, 23.885], [3.091, 3.613, 19.803], [9.538, 5.212, 19.978], [8.333, 3.513, 19.676], [7.12, 1.784, 20.122], [1.732, 5.274, 20.178], [2.964, 10.498, 21.874], [5.365, 8.746, 23.888], [9.509, 0.446, 17.956], [9.469, 3.496, 23.463], [6.139, 8.357, 12.903], [1.551, 5.251, 22.361], [7.054, 10.39, 18.368], [2.41, 3.014, 12.271], [7.078, 3.807, 18.012], [1.554, 1.749, 22.359], [0.433, 7.0, 22.07], [4.97, 4.932, 16.638], [6.804, 1.747, 22.368], [4.293, 8.676, 20.016], [8.336, 10.025, 14.531], [5.729, 8.77, 18.516], [8.368, 6.928, 19.704], [5.689, 3.498, 22.076], [7.031, 5.185, 20.234], [1.554, 8.749, 22.358], [0.438, 10.498, 22.069], [0.116, 5.248, 23.885], [5.363, 5.248, 23.888], [0.525, 10.284, 14.87], [0.482, 1.777, 18.624], [9.467, 6.998, 23.462], [8.215, 10.491, 21.882], [4.217, 5.39, 19.896], [9.529, 8.737, 19.616], [1.518, 10.412, 18.285], [8.427, 0.08, 19.807], [2.962, 3.499, 21.878], [9.472, 10.495, 23.462], [8.176, 5.25, 23.836], [8.178, 1.749, 23.837], [0.345, 8.68, 18.112], [2.922, 5.253, 23.832], [6.835, 6.96, 18.38], [5.055, 4.479, 13.606], [6.803, 8.747, 22.366], [2.958, 7.007, 21.876], [0.437, 3.5, 22.07], [2.926, 1.75, 23.831], [4.214, 6.999, 23.461], [5.366, 1.747, 23.888], [3.069, 7.071, 19.719], [2.068, 1.705, 20.17], [8.176, 8.747, 23.838], [5.681, 5.225, 18.505], [7.175, 1.652, 16.43], [2.126, 2.349, 15.036], [1.908, 8.21, 15.857], [9.728, 1.744, 20.152], [3.054, 6.612, 16.307], [9.635, 6.644, 17.956], [9.559, 8.747, 16.592], [9.628, 6.636, 15.56], [6.432, 7.906, 14.783], [4.49, 2.849, 11.613], [9.945, 7.972, 13.936], [6.327, 3.709, 15.523], [4.662, 2.181, 16.191], [1.748, 8.706, 20.208], [1.427, 4.153, 14.668], [10.091, 4.483, 13.914], [4.521, 0.143, 18.486], [6.417, 9.054, 16.43], [5.823, 1.676, 18.049], [4.748, 3.112, 18.958], [1.938, 1.024, 12.648], [7.764, 3.217, 14.053]]}, "structure_after_r2SCAN": {"cell_angstrom": [10.5, 10.5, 29.0], "elements": "O Si Si Si O O O Si O O O Si Si O Si O Si Si Si O Si O O Si O O O Si Si O O O O O Si O O Si O O Si O O O O Si O O Si O O O O Si O Si O O O Si Si O O Si O O O O O O O O Hf O O Hf O O O O Hf O O Hf Hf O Hf O O O Hf O Hf O O O O O Hf O Hf O O O Hf O O Hf O O Hf Hf O O Hf O O O O Hf Hf O O O O Hf O Hf O O Hf O O O Hf O O O Hf O Hf O O Hf O O O O Sc O O Ce Sc Ce O Ce O O Sc O O O Sc O Ce O", "tags": "1110001111100100011011100101100111000101100000110010101100000111001000012121221112122112221111122121211122121111212222112211112222121122222211211111111111111111111111", "positions_angstrom": [[4.619, 6.726, 14.719], [4.146, 5.756, 13.483], [6.736, 6.943, 9.027], [1.159, 3.825, 5.9], [6.919, 7.622, 5.916], [6.469, 1.469, 6.137], [9.998, 4.353, 9.879], [8.381, 4.399, 10.184], [10.374, 0.894, 10.274], [7.851, 0.667, 10.999], [4.245, 9.04, 11.02], [8.874, 3.632, 6.226], [10.361, 4.846, 8.401], [4.029, 1.375, 13.515], [3.841, 4.795, 5.704], [1.033, 4.197, 7.487], [7.846, 0.888, 6.815], [7.206, 1.488, 9.726], [3.397, 10.017, 10.118], [4.77, 3.497, 5.305], [8.874, 3.504, 12.981], [7.833, 2.979, 9.675], [2.364, 9.435, 13.219], [8.081, 8.376, 6.8], [1.217, 0.791, 8.137], [8.275, 4.442, 11.796], [1.856, 8.238, 7.318], [1.97, 9.348, 14.798], [0.666, 10.358, 9.316], [8.982, 2.022, 6.519], [10.392, 9.069, 8.769], [2.657, 5.433, 14.062], [6.04, 7.394, 10.37], [9.653, 2.158, 12.386], [2.26, 1.358, 7.034], [3.602, 4.779, 7.303], [3.718, 9.927, 8.527], [9.333, 0.815, 11.517], [2.317, 4.683, 5.112], [5.675, 1.624, 10.149], [3.482, 1.339, 15.071], [7.567, 8.204, 8.359], [1.594, 2.268, 5.885], [10.159, 4.002, 5.274], [4.715, 6.122, 5.382], [6.066, 3.047, 6.188], [4.19, 6.585, 12.087], [1.798, 9.678, 10.273], [0.318, 7.854, 7.793], [0.245, 6.421, 8.567], [7.626, 6.01, 15.011], [8.157, 9.908, 6.258], [3.041, -0.172, 15.533], [4.162, 3.597, 8.245], [9.954, 10.081, 12.355], [5.148, 7.842, 11.623], [7.372, 3.883, 5.664], [3.384, 2.216, 7.846], [7.768, 0.681, 8.4], [3.17, 9.232, 7.151], [5.41, 7.195, 6.392], [4.056, 3.914, 9.82], [7.647, 5.668, 9.498], [9.731, 9.326, 13.813], [5.585, 6.609, 7.907], [2.811, 0.039, 6.258], [3.297, 0.986, 10.831], [9.612, 7.793, 6.672], [8.996, 4.578, 7.548], [4.389, 8.449, 6.46], [5.712, 3.369, 7.76], [1.598, 6.714, 17.928], [4.121, 10.181, 23.18], [1.722, 3.131, 18.005], [5.593, 10.182, 21.795], [2.892, 10.013, 19.464], [2.828, 8.439, 23.552], [8.113, 6.681, 21.6], [1.006, 5.043, 16.047], [6.962, 8.424, 19.964], [7.958, 10.091, 16.276], [8.116, 3.182, 21.602], [4.19, 6.914, 17.694], [4.121, 3.182, 23.182], [6.705, 4.935, 22.086], [9.705, 3.118, 17.88], [0.406, 4.823, 18.175], [5.588, 6.683, 21.792], [0.022, 1.431, 23.603], [0.021, 8.433, 23.605], [2.998, 3.31, 19.535], [9.455, 4.912, 19.691], [8.254, 3.219, 19.401], [7.033, 1.494, 19.832], [1.634, 4.966, 19.891], [2.868, 10.183, 21.594], [5.269, 8.431, 23.608], [9.423, 0.16, 17.692], [9.373, 3.182, 23.183], [6.074, 8.275, 12.837], [1.454, 4.936, 22.081], [6.976, 10.095, 18.137], [2.175, 2.935, 12.366], [6.985, 3.531, 17.72], [1.458, 1.434, 22.079], [0.337, 6.685, 21.79], [4.836, 4.646, 16.41], [6.708, 1.432, 22.088], [4.19, 8.378, 19.771], [8.268, 9.763, 14.313], [5.643, 8.473, 18.29], [8.291, 6.628, 19.422], [5.593, 3.183, 21.795], [6.944, 4.871, 19.955], [1.457, 8.434, 22.078], [0.342, 10.184, 21.789], [0.02, 4.933, 23.605], [5.266, 4.933, 23.608], [0.457, 10.064, 14.684], [0.403, 1.485, 18.342], [9.371, 6.683, 23.182], [8.119, 10.176, 21.602], [4.112, 5.096, 19.641], [9.436, 8.436, 19.324], [1.434, 10.116, 18.003], [8.367, -0.222, 19.543], [2.866, 3.184, 21.598], [9.376, 10.18, 23.181], [8.079, 4.935, 23.556], [8.082, 1.434, 23.557], [0.275, 8.382, 17.835], [2.826, 4.938, 23.552], [6.756, 6.658, 18.118], [4.956, 4.34, 13.326], [6.706, 8.432, 22.085], [2.861, 6.692, 21.596], [0.34, 3.185, 21.79], [2.829, 1.435, 23.551], [4.118, 6.684, 23.18], [5.27, 1.432, 23.608], [2.973, 6.776, 19.455], [1.967, 1.402, 19.891], [8.079, 8.432, 23.558], [5.577, 4.951, 18.272], [7.077, 1.365, 16.19], [2.03, 2.111, 14.936], [1.833, 7.98, 15.632], [9.649, 1.453, 19.876], [2.933, 6.329, 16.085], [9.563, 6.342, 17.665], [9.485, 8.464, 16.32], [9.633, 6.333, 15.285], [6.411, 7.625, 14.63], [4.437, 2.774, 11.588], [9.924, 7.746, 13.675], [6.248, 3.4, 15.387], [4.569, 1.937, 16.078], [1.642, 8.404, 19.924], [1.438, 3.893, 14.289], [9.987, 4.294, 13.853], [4.444, -0.147, 18.268], [6.353, 8.771, 16.23], [5.756, 1.375, 17.876], [4.688, 2.827, 18.763], [1.801, 0.89, 12.552], [7.625, 2.981, 13.833]]}, "run_times": ["melt and quench of 2 cells with the learned potential PET-MAD, 64 runs (166 atoms): 2,159 to 4,455 s each on 4 vCPUs (AMD EPYC, Intel Xeon).", "r²SCAN relaxation, 127 runs (166 atoms): 387 to 5,953 s each on 16 vCPUs (AMD EPYC, Intel Xeon).", "HSE06 single point, 4 runs (166 atoms): 468 to 1,099 s each on 16 vCPUs (AMD EPYC, Intel Xeon)."]}